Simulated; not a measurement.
{"formula": "BaAg2SnSe2S2", "space_group": "C2", "property": "electric field gradients and quadrupole couplings", "method": {"name": "r²SCAN+rVV10", "program": "dft", "known_error": "In our tests on 74 crystals, 83 quadrupole couplings of various elements lay typically 10% from the measured ones, and within 25% four times in five, though small ones can be far off."}, "notes": ["The gradients are for atoms at rest. Vzz is the tensor's principal value of largest size. A coupling is the size of eQVzz/h, for the isotope's tabulated quadrupole moment Q (Stone, IAEA, INDC(NDS)-0833, 2021). A site's number counts its element's sites in the structure's order.", "Spin–orbit coupling is left out, which can move the gradients at and beside Sn. In our tests it moved some heavy elements' by next to nothing, and Bi's in Bi₂Se₃ by over half.", "The remaining notes are on the crystal's structure and ground state.", "r²SCAN+rVV10 puts Cu's and Ag's filled d levels too high, so such a compound's gap is typically 0.6 to 1.1 eV too narrow, and can close."], "values": {"sites": {"Ag1": {"Vzz_1e21_V_per_m2": -14.6, "asymmetry": 0.5}, "Ag2": {"Vzz_1e21_V_per_m2": -13.4, "asymmetry": 0.43}, "Ba": {"Vzz_1e21_V_per_m2": -2.3, "asymmetry": 0.64, "isotope": "137Ba", "quadrupole_coupling_size_MHz": 13.1, "highest_NQR_line_MHz": 6.99}, "Sn": {"Vzz_1e21_V_per_m2": -2.0, "asymmetry": 0.36}, "Se": {"Vzz_1e21_V_per_m2": 25.8, "asymmetry": 0.77}, "S": {"Vzz_1e21_V_per_m2": 11.3, "asymmetry": 0.75, "Vzz_axis": "towards a neighbouring Sn", "isotope": "33S", "quadrupole_coupling_size_MHz": 19.0, "highest_NQR_line_MHz": 10.4}}}, "structure": {"cell": {"a": 9.968, "b": 8.215, "c": 7.001, "beta": 132.87}, "sites": [["Ag", "2a", 0, 0, 0], ["Ag", "2a", 0, 0.3648, 0], ["Ba", "2b", 0, 0.6959, 0.5], ["Sn", "2b", 0, 0.2025, 0.5], ["Se", "4c", 0.2031, 0.0254, 0.9035], ["S", "4c", 0.1897, 0.369, 0.4825]], "relaxed_in": "r²SCAN+rVV10", "starting_structure": "a calculated one from the Open Quantum Materials Database"}, "ground_state": {"method": "r²SCAN+rVV10", "program": "dft", "energy_above_hull_meV_per_atom": 6, "magnetic_order": "none"}, "notes_on_the_results": {"notes": ["By Löwdin's projections, S's p orbital along the axis of Vzz holds 1.37 electrons, and the two across it 1.71 each on average. These counts move charge from anions to cations, so they compare only between sites with like neighbours, and to about 0.03 electron. In our tests such counts followed large changes of a gradient, but not always those of about 10%."]}, "run_times": {"this_property": ["r²SCAN+rVV10 single point with electric field gradients (8 atoms, 192 k-points): 20 s on 4 vCPUs (AMD EPYC).", "r²SCAN+rVV10 single point (8 atoms, 192 k-points): 42 s on 4 vCPUs (AMD EPYC).", "Together these used 4.1 vCPU-minutes."]}}